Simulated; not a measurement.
{"molecule": "ScEt2(NH2)", "what": "The cross section and rate for the ionisation of amidodiethylscandium by electrons, with its polarisability, in the gas", "formula": "C4H12NSc", "ligands": {"Et": "ethyl", "NH2": "amido"}, "about": "Each species is calculated as one molecule in vacuum, in its lowest form found. Molecules are chosen to fill series, and some have never been made.", "note": "ScEt2(NH2) has 2 further Sc–C contacts at a bonding distance (2.56 Å) and 2 further Sc–H contacts at a bonding distance (2.25 Å).", "series": ["The ions of MEt2(NH2), in the gas", "The ions of Sc(NH2)X2, in the gas", "The ions of ScEt2X, in the gas", "The ions of ScEt₃₋ₙ(NH2)ₙ, in the gas"], "method": {"structure": "The lowest form found of the neutral, a singlet, from starts that the learned potential OrbMol-v2 proposed. It was relaxed in ωB97X-D3(BJ), in PySCF.", "cross_section": "The binary-encounter-Bethe (BEB) model of Kim and Rudd (Phys. Rev. A 50, 3954), a formula with no fitted constant, on the binding and kinetic energies of Hartree–Fock orbitals from PySCF 2.15.1. Those are in def2-TZVP. The level with the largest share (99%) of the orbital that ωB97X-D3(BJ)'s ion lacks is moved to ωB97M-V's vertical ionisation energy, as is any that lies above that, and the others keep Hartree–Fock's energies, which are often too deep. The rates depend strongly on those levels, so they're rougher than the peak. It's the total over all the ions that a collision gives, but leaves out excitation followed by autoionisation. Orbitals of like energies are listed together. Atoms beyond Ne have that basis uncontracted, and SBKJC core potentials, after Huo and Kim (Chem. Phys. Lett. 319, 576). Ionisation from those cores is left out.", "on_G₀W₀'s_levels": "The same sum, on ωB97X-D3(BJ)'s orbitals in that basis, with their binding energies from PySCF's G₀W₀ (density-fitted, by analytic continuation), and with no level moved. Each estimates a band of the photoelectron spectrum, without spin–orbit coupling, though beyond about 20 eV a real band often breaks up into satellites. Levels that DFT puts deeper than 40 eV only keep DFT's energies, and are marked so. A level's make-up is Löwdin's, in the free atoms' orbitals.", "dipole_and_polarisability": "ωB97M-V without its VV10 term, in PySCF, with all electrons in x2c-TZVPPall and diffuse functions. The polarisability is the electronic part alone, from the dipole in small static fields."}, "checks_against_measurements": ["On 1 measured peak cross section of a transition metal's compound, BEB on Hartree–Fock's levels is off by 0.30 Å² (2.0%), but that is too few to judge. BEB on G₀W₀'s levels is off by 9.7%.", "The rates, and the cross sections away from the peak, aren't checked.", "On 23 measured first photoelectron bands of transition metals' compounds (mostly closed shells), G₀W₀ is off by a mean of 0.25 eV (2.6%) and at most 0.7 eV, which passes the limit of 5% that was set beforehand. Their deeper levels aren't checked.", "On 16 measured polarisabilities (of hydrides, halides, three metallocenes and OsO4), ωB97M-V is off by a mean of 0.31 Å³ (3.6%), which passes the limit of 6% that was set beforehand, as do its trends. It had no case like this one, so this counts as unchecked."], "vertical_ionisation_energy_eV": {"ωB97M-V": 8.05, "PBE0-D3(BJ)": 7.71, "r²SCAN-D4": 7.53, "B2GP-PLYP-D3(BJ)": 7.88, "CCSD(T)": 8.03}, "Hartree–Fock_orbitals_[binding_eV,kinetic_eV,electrons]": [[8.9, 35.4, 2, "moved to the ionisation energy"], [9.3, 32.1, 2], [10.0, 37.5, 2], [13.1, 27.5, 4], [13.5, 43.0, 2], [13.7, 31.3, 2], [14.0, 30.7, 2], [15.7, 26.8, 2], [16.2, 26.1, 4], [16.4, 31.3, 2], [16.5, 23.5, 2], [22.1, 33.1, 4], [27.5, 34.6, 4], [28.9, 49.8, 2], [43.4, 56.6, 6], [71.0, 32.5, 2], [304.9, 435.9, 8], [421.6, 601.9, 2]], "BEB_cross_section_Å²": {"10 eV": 0.523, "12 eV": 1.49, "15 eV": 3.26, "20 eV": 7.13, "30 eV": 12.6, "50 eV": 17.0, "70 eV": 17.9, "100 eV": 17.4, "200 eV": 13.7, "500 eV": 8.01, "1000 eV": 4.85}, "its_peak": {"eV": 72, "Å²": 17.9}, "BEB_rate_coefficient_for_Maxwellian_electrons_m³_per_s": {"kT = 2 eV": {"value": 7.7e-16, "with_the_methods'_highest_and_lowest_ionisation_energies": [7.7e-16, 9.4e-16]}, "kT = 3 eV": {"value": 5e-15, "with_the_methods'_highest_and_lowest_ionisation_energies": [5e-15, 5.6e-15]}, "kT = 5 eV": {"value": 2.8e-14, "with_the_methods'_highest_and_lowest_ionisation_energies": [2.8e-14, 3e-14]}, "kT = 10 eV": {"value": 1.3e-13, "with_the_methods'_highest_and_lowest_ionisation_energies": [1.3e-13, 1.4e-13]}}, "on_G₀W₀'s_levels": {"G₀W₀_levels_[binding_eV,kinetic_eV,electrons,make-up]": [[8.1, 38.7, 2, "67% C 2p"], [8.5, 34.5, 2, "71% C 2p"], [9.0, 39.4, 2, "87% N 2p"], [12.1, 41.0, 2, "52% N 2p"], [12.3, 28.2, 2, "52% C 2p, 46% H 1s"], [12.4, 32.4, 2, "37% C 2p, 35% H 1s"], [12.9, 31.8, 4, "72% C 2p, 24% H 1s"], [14.6, 27.7, 2, "64% C 2p, 30% H 1s"], [15.1, 25.3, 2, "62% C 2p, 31% H 1s"], [15.1, 28.7, 2, "44% C 2p, 33% H 1s"], [15.4, 23.9, 2, "62% C 2p, 32% H 1s"], [15.4, 31.5, 2, "43% N 2p, 32% H 1s"], [19.6, 34.0, 4, "38% C 2s, 35% H 1s"], [23.9, 35.6, 4, "57% C 2s, 30% H 1s"], [25.0, 50.4, 2, "60% N 2s, 30% H 1s"], [37.5, 55.9, 6, "97% Sc 3p"], [60.6, 32.1, 2, "96% Sc 3s", "DFT's"], [279.1, 435.5, 8, "99% C 1s", "DFT's"], [390.5, 601.4, 2, "100% N 1s", "DFT's"]], "BEB_cross_section_Å²": {"10 eV": 0.815, "12 eV": 1.87, "15 eV": 4.16, "20 eV": 8.65, "30 eV": 14.7, "50 eV": 19.3, "70 eV": 20.2, "100 eV": 19.4, "200 eV": 15.2, "500 eV": 8.84, "1000 eV": 5.34}, "its_peak": {"eV": 70, "Å²": 20.2}, "BEB_rate_coefficient_for_Maxwellian_electrons_m³_per_s": {"kT = 2 eV": 1e-15, "kT = 3 eV": 6.3e-15, "kT = 5 eV": 3.4e-14, "kT = 10 eV": 1.5e-13}, "agreement": "Its first level, at 8.07 eV, is within 1% of ωB97M-V's vertical ionisation energy. Its peak is 13% above that on Hartree–Fock's levels, and its rate at kT = 3 eV is 28% above theirs."}, "in_ωB97M-V": {"dipole_moment_D": 1.42, "mean_polarisability_Å³": 14.7}, "atoms_in_ωB97X-D3(BJ)_Å": "Sc 0.000 0.000 0.000; C 0.573 -1.030 -2.277; C 0.878 -1.741 -0.952; H 0.520 0.096 -2.184; H -0.402 -1.326 -2.698; H 1.327 -1.154 -3.072; H 0.417 -2.739 -0.910; H 1.966 -1.847 -0.799; C -2.347 0.739 -0.721; C -2.078 0.051 0.624; H -1.449 1.287 -1.136; H -3.110 1.535 -0.708; H -2.632 0.023 -1.510; H -2.686 -0.858 0.746; H -2.285 0.732 1.467; N 1.206 1.488 0.572; H 0.942 2.302 1.117; H 2.209 1.540 0.431", "run_times": ["ωB97X-D3(BJ) relaxations of a neutral species, with its vibrations, and its single points in four functionals and with spin–orbit coupling, and its ions at that structure, its Hartree–Fock orbitals and its dipole in small fields, in PySCF (18 atoms): 704 s on 8 vCPUs (AMD EPYC).", "ωB97X-D3(BJ) single points of a neutral and its cation, with the neutral's Hartree–Fock orbitals and G0W0 levels, in PySCF (18 atoms): 133 s on 4 vCPUs (AMD EPYC)."]}